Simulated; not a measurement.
{"series": "Loss of C2H4 from MCl3(C2H4) as a neutral molecule, in the gas", "what_changes": "the central atom, M", "about": "These values are gathered from the members' own records, and the series may have further members that aren't given here. A pair of members is compared in the methods that have both. The methods disagree on it if two put it in opposite orders, each by more than any stated margin, and it's otherwise too close to tell if one is within that margin. Signs are counted likewise. A percentage is null where the mean size is within the margin. Agreement between methods doesn't show that they're right.", "quantities": [{"quantity": "the reaction's enthalpy at 298 K, in kJ/mol", "methods_and_checks": ["Single points, in Gaussian bases, on PBE0-D3(BJ) structures, with shared vibrational and spin–orbit terms. CCSD(T) is in a triple-zeta basis, with MP2's correction to quadruple zeta. A member may never have been made. The check that follows covers only the members that are marked as within it. On 25 measured binding enthalpies of neutral ligands (mostly CO on transition metals, and amines and ethers on group 13), ωB97M-V is off by a mean of 13 kJ/mol (12%), and misses the marks that were set beforehand."], "members": [{"member": "ScCl3(C2H4)", "ωB97M-V": 78.4, "PBE0-D3(BJ)": 78.8, "r²SCAN-D4": 79.1, "ωB97M(2)": 81.7, "CCSD(T)": 84.0}, {"member": "YCl3(C2H4)", "ωB97M-V": 76.3, "PBE0-D3(BJ)": 75.5, "r²SCAN-D4": 76.3, "ωB97M(2)": 77.2, "CCSD(T)": 77.6}, {"member": "LaCl3(C2H4)", "ωB97M-V": 61.8, "PBE0-D3(BJ)": 60.3, "r²SCAN-D4": 58.5, "ωB97M(2)": 63.5, "CCSD(T)": 63.5}, {"member": "BCl3(C2H4)", "note": "It's within the check. In the lowest form found, C2H4 is only loosely held, over 1.3 times the sum of the covalent radii from the centre.", "ωB97M-V": 7.1, "PBE0-D3(BJ)": 7.1, "r²SCAN-D4": 6.6, "ωB97M(2)": 6.0, "CCSD(T)": 6.2}, {"member": "AlCl3(C2H4)", "note": "It's within the check.", "ωB97M-V": 56.0, "PBE0-D3(BJ)": 59.4, "r²SCAN-D4": 56.6, "ωB97M(2)": 53.1, "CCSD(T)": 49.1}, {"member": "GaCl3(C2H4)", "note": "It's within the check.", "ωB97M-V": 44.7, "PBE0-D3(BJ)": 46.4, "r²SCAN-D4": 46.1, "ωB97M(2)": 43.7, "CCSD(T)": 41.0}, {"member": "SbCl3(C2H4)", "note": "In the lowest form found, C2H4 is only loosely held, over 1.3 times the sum of the covalent radii from the centre.", "ωB97M-V": 14.6, "PBE0-D3(BJ)": 16.5, "r²SCAN-D4": 14.0, "ωB97M(2)": 13.3, "CCSD(T)": 13.7}], "agreement": {"margin": 4.0, "all methods": {"on_each_member's_sign": {"agree": 7, "disagree": 0}, "on_each_pair's_order": {"agree": 19, "disagree": 0, "too_close_to_tell": 2}}, "PBE0-D3(BJ) against ωB97M-V": {"on_each_member's_sign": {"agree": 7, "disagree": 0}, "on_each_pair's_order": {"agree": 19, "disagree": 0, "too_close_to_tell": 2}, "mean_difference": 0.729, "mean_absolute_difference_as_percent_of_the_mean_size": 2.9, "mean_absolute_difference_in_changes_between_members_as_percent_of_their_mean_size": 6.2}, "r²SCAN-D4 against ωB97M-V": {"on_each_member's_sign": {"agree": 7, "disagree": 0}, "on_each_pair's_order": {"agree": 19, "disagree": 0, "too_close_to_tell": 2}, "mean_difference": -0.243, "mean_absolute_difference_as_percent_of_the_mean_size": 2.1, "mean_absolute_difference_in_changes_between_members_as_percent_of_their_mean_size": 5.0}, "ωB97M(2) against ωB97M-V": {"on_each_member's_sign": {"agree": 7, "disagree": 0}, "on_each_pair's_order": {"agree": 20, "disagree": 0, "too_close_to_tell": 1}, "mean_difference": -0.0571, "mean_absolute_difference_as_percent_of_the_mean_size": 3.6, "mean_absolute_difference_in_changes_between_members_as_percent_of_their_mean_size": 7.5}, "CCSD(T) against ωB97M-V": {"on_each_member's_sign": {"agree": 7, "disagree": 0}, "on_each_pair's_order": {"agree": 20, "disagree": 0, "too_close_to_tell": 1}, "mean_difference": -0.543, "mean_absolute_difference_as_percent_of_the_mean_size": 6.2, "mean_absolute_difference_in_changes_between_members_as_percent_of_their_mean_size": 14.2}}}]}